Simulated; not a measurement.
{"step": "MoNCl2* → MoCl2* + N*", "face": "β-Mo₂N(001)", "about": "Part of a network of reactions for the thermal atomic layer deposition of Mo2N on itself. The slab was cut from the crystal at rev-vdW-DF2's lattice (a = 4.244, c = 7.987 Å), and is 10.3 Å thick, with its lowest 67% of atoms held and Mo and N outermost. In rev-vdW-DF2 it had the lowest surface energy of 12 endings with the film's own formula, of 8 low-index faces that aren't polar, each in its smallest cell. In rev-vdW-DF2's tests of this slab with Cl, CO and an adatom, a finer k-mesh than the energies' moved an energy of adsorption by up to 0.03 eV (1.3%), a wider cell (where the site was the same) by 0.01 eV (0.4%), and more held layers by 0.01 eV (0.6%), where the percentages are of those energies' mean size. In rev-vdW-DF2 3.5% of the bulk crystal's phonon modes are imaginary, down to 125i cm⁻¹, so it may distort, though this slab didn't. By that functional's static energies this ending would take up more N wherever the film is stable, so a lone fragment here binds to a face that would probably be partly covered. Vibrations are taken on a rigid slab, so by the reduced mass the stretch of a bond to one of its N, other than H's, can be a quarter or more too low. The film is taken to be this form of the crystal, though it may grow in another, or be amorphous.", "method": "Plane-wave PAW DFT in our DFT code. rev-vdW-DF2 made the structures and vibrations, from starts that learned potentials proposed, and r²SCAN+rVV10, optB88-vdW and RPBE are single points on those structures. optB88-vdW is close kin to rev-vdW-DF2, so their agreement shows little, and RPBE has no dispersion, so it binds large fragments too weakly. A star marks what is adsorbed. Each fragment is alone in its cell on a clean face, where a film that grows is crowded and rough. Energies are electronic, with no zero-point energy unless they say so. The slab is Mo72N36, with its lowest 72 atoms held, in a cell of 1.08 nm² by 27.5 Å, with a dipole correction. Its k-mesh is 2×2 shifted for structures and 3×3 shifted for energies, which are extrapolated from a Gaussian smearing of 0.2 eV. Each energy had a search for lower electronic states. rev-vdW-DF2's also tested for a magnet, and the other methods have spin only where it found one. Wavenumbers are with the slab held still, so by the reduced mass the stretch of a bond to one of its atoms is too low, by up to about half where that atom is much the lighter. Reactants and products are each at their lowest found, and apart, from runs that aren't among those timed here. Atoms count as bonded within 1.22 times the sum of their covalent radii plus 0.1 Å, and hollows of different stacking aren't told apart.", "search": "The learned potential PET-MAD began 18 scans and 40 guesses with the bonds half made, and refined the lowest, which it also tried at 24 other places. Another learned potential climbed from 32 copies of the lowest tops. DFT tried 3 of the lowest paths, and a lower one may exist. Moves between sites and conformers are taken to be faster than the step. One calculator jumped between all these structures, which is the likely cause of any warning on its trajectory's energy.", "known_errors": ["Against 15 barriers of small molecules on Ru, Rh, Ir and NiAl, derived from measurements (three are those of functionals that match molecular beams, one of them RPBE), the mean absolute error was 0.41 eV (46% of the mean size) in rev-vdW-DF2, 0.50 (55%) in r²SCAN+rVV10, 0.35 (39%) in optB88-vdW and 0.16 (18%) in RPBE. On average rev-vdW-DF2 put the 7 from the gas 0.56 eV (77%) too low, the 5 splittings on the surface 0.29 eV (31%) too low and the 3 recombinations 0.28 eV (22%) too high. In rev-vdW-DF2, 29 differences between them of over 0.2 eV (0.87 on average) were 58% off, and 86% had the right sign. So rev-vdW-DF2 missed our pass mark (0.2 eV and 25%, with differences under 50% off and 85% right in sign). RPBE met it. Trends between faces are barely tested. No measured case had a halogen, a precursor or a large ligand, or was on Mo or a silicide.", "In all 26 whole reactions that were checked against tabulated enthalpies (of metal halides, carbonyls and RuO₄), all four methods put the way from the gaseous precursor to the film too far uphill, by a mean 1.6 to 1.9 eV a molecule (47% to 57% of the mean size). Their spread doesn't show this error, and how it's shared among the steps is unknown.", "A random 162 steps were searched again on PET-MAD alone, about three times as hard and from another seed. In rev-vdW-DF2 its top was over 0.1 eV lower (about 14% of a typical barrier) in 24, and that much higher in 11. Only 10 of the lower ones were converged saddles that lead to the products, and those were at most 0.5 eV lower.", "As a test of the program alone, VASP made r²SCAN+rVV10 single points on the same structures for 1099 steps of smaller fragments without spin. Its barriers differed from our DFT code's by a mean 0.004 eV (0.6% of their mean size), and by at most 0.03."], "outcome": "The top is a saddle that was converged on DFT's forces, with a negative curvature along its mode. DFT relaxations from its two sides gave the structures before and after it. Those could stop at 0.05 eV/Å, so either may be a shelf and no true minimum.", "top_above_the_reactants_eV": {"rev-vdW-DF2": 1.25, "r²SCAN+rVV10": 1.31, "optB88-vdW": 1.21, "RPBE": 1.4, "range": "0.19 eV, 15% of their mean size (0.10 eV without RPBE)"}, "reaction_energy_eV": {"rev-vdW-DF2": -0.11, "r²SCAN+rVV10": -0.01, "optB88-vdW": -0.11, "RPBE": 0.11, "range": "0.22 eV, of values near zero (0.10 eV without RPBE)", "signs": "differ, but only by RPBE's"}, "rates": {"about": "By transition-state theory, at kT/h over the highest in free energy of the top and the two sides, with no tunnelling, diffusion or count of equivalent paths. Where two fragments meet, a constant is per site, and is to be multiplied by both coverages. The adsorbate's atoms vibrate harmonically on a rigid slab, with imaginary modes and those under 50 cm⁻¹ raised to that, which understates the entropy of what is loosely bound.", "°C": [200, 300, 400], "forward": {"rev-vdW-DF2_zero_point_change_to_the_top_eV": -0.04, "rev-vdW-DF2_prefactor_over_the_top_at_300_°C_per_s": "1.4e+13", "log10_rate_constant_per_s": {"rev-vdW-DF2": [0.2, 2.5, 4.1], "r²SCAN+rVV10": [-0.5, 1.9, 3.6], "optB88-vdW": [0.6, 2.8, 4.4], "RPBE": [-1.4, 1.1, 3.0], "range": [2.0, 1.7, 1.4], "range_without_RPBE": [1.1, 0.9, 0.8]}}, "backward": {"rev-vdW-DF2_zero_point_change_to_the_top_eV": -0.01, "rev-vdW-DF2_prefactor_over_the_top_at_300_°C_per_s": "1.2e+13", "log10_rate_constant_per_s": {"rev-vdW-DF2": [-1.2, 1.3, 3.0], "r²SCAN+rVV10": [-1.0, 1.5, 3.2], "optB88-vdW": [-0.9, 1.6, 3.3], "RPBE": [-0.6, 1.8, 3.5], "range": [0.6, 0.5, 0.5], "range_without_RPBE": [0.3, 0.3, 0.3]}}}, "in_rev-vdW-DF2": {"apart": {"MoNCl2*": "Mo to 4 Mo; Cl to 1 Mo (×2); N to 1 Mo", "MoCl2*": "Mo to 4 Mo; Cl to 1 Mo (×2)", "N*": "N to 4 Mo"}, "along_the_path": {"before": {"eV_against_the_top_on_the_structures_mesh": -0.45, "parting_Mo1–N4_Å": 2.26, "bonded": "Mo to 3 Mo and 1 N; Cl to 1 Mo; N to 5 Mo"}, "top": {"eV_against_the_top_on_the_structures_mesh": 0.0, "parting_Mo1–N4_Å": 3.17, "bonded": "Mo to 4 Mo and 1 N; Cl to 1 Mo; N to 5 Mo"}, "after": {"eV_against_the_top_on_the_structures_mesh": -0.83, "parting_Mo1–N4_Å": 3.85, "bonded": "Mo to 3 Mo and 1 N; Cl to 2 Mo; Cl to 1 Mo; N to 4 Mo"}}, "at_the_top": {"bonds_to_the_slab_Å": {"Mo1–N(s)": [2.01], "Mo1–Mo(s)": [2.51, 2.66, 2.95, 3.12], "Cl3–Mo(s)": [2.49], "N4–Mo(s)": [2.08, 2.12, 2.14, 2.2, 2.2]}, "own_bonds_Å": {"Mo1–Cl2": 2.31, "Mo1–Cl3": 2.43}, "bader_charge_e": -1.55, "bader_charges_e": {"Mo1": 0.9, "Cl2": -0.56, "Cl3": -0.56, "N4": -1.33}, "work_function_eV": {"clean": 4.15, "with_it": 5.02}, "d_band_centre_of_the_bonded_atoms_when_clean_eV": -0.32, "largest_move_of_a_slab_atom_Å": 0.39, "wavenumbers_cm-1": "37 41 51 72 135 189 222 288 320 366 430 461", "structure_Å": "Mo1 0.00 0.00 1.58; Cl2 0.13 1.20 3.54; Cl3 -1.19 -1.97 2.36; N4 0.46 2.70 -0.02; Mo(s) -1.18 1.34 -0.19; Mo(s) 1.84 -1.62 -0.35; N(s) 0.39 -0.17 -0.39; Mo(s) -1.20 -1.67 -0.11; Mo(s) 2.08 1.21 -0.14; Mo(s) 0.31 2.93 -2.11; Mo(s) 1.79 4.29 -0.22; Mo(s) -1.07 4.25 -0.30"}}, "doubts": ["Some of these results are doubtful; see the notes after them."], "notes_on_the_results": {"doubts": ["On a rigid slab the saddle has no imaginary mode, so its lowest one is left out of the rates."]}, "run_times": ["a search for a fragment's poses with the learned potential PET-MAD (112 atoms): 990 s on 16 vCPUs (Intel Xeon).", "a search for a step's saddles with the learned potential PET-MAD (112 atoms): 839 s on 16 vCPUs (AMD EPYC).", "rev-vdW-DF2 search for a saddle and its ends in our DFT code, with the learned potential PET-MAD choosing the steps (112 atoms): 4,926 s on 16 vCPUs (AMD EPYC).", "rev-vdW-DF2 relaxation of a slab in our DFT code (108 atoms): 56 s on 16 vCPUs (AMD EPYC).", "rev-vdW-DF2 single point on a slab in our DFT code, with a search for lower electronic states, 3 runs (108 to 112 atoms): 31 to 1,487 s each on 16 vCPUs (AMD EPYC, Intel Xeon).", "r²SCAN+rVV10 single point on a slab in our DFT code, with a search for lower electronic states, 2 runs (108 to 112 atoms): 227 to 324 s each on 16 vCPUs (AMD EPYC).", "optB88-vdW single point on a slab in our DFT code, with a search for lower electronic states, 2 runs (108 to 112 atoms): 95 to 254 s each on 16 vCPUs (Intel Xeon).", "RPBE single point on a slab in our DFT code, with a search for lower electronic states, 2 runs (108 to 112 atoms): 72 to 122 s each on 16 vCPUs (Intel Xeon).", "searches for saddles and their ends with a learned potential, and not DFT (112 atoms): 30 s on one shared H100.", "rev-vdW-DF2 force constants of an adsorbate by finite differences in our DFT code (112 atoms): 480 s on 16 vCPUs (AMD EPYC)."]}